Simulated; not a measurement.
{"molecule": "Mo(PF3)4", "what": "How tetrakis(trifluorophosphine)molybdenum ionises, takes up an electron and breaks into ions, in the gas", "formula": "F12MoP4", "ligands": {"PF3": "trifluorophosphine"}, "about": "Each species is calculated as one molecule in vacuum, in its lowest form found. Molecules are chosen to fill series, and some have never been made.", "series": ["The ions of M(PF3)4, in the gas", "The ions of Mo(CO)₄₋ₙ(PF3)ₙ, in the gas", "The ions of Mo(PF3)ₙ, in the gas", "Ions by the loss of PF3 from M(PF3)4, in the gas", "Ions by the loss of PF3 from Mo(PF3)ₙ, in the gas"], "method": {"program": "PySCF 2.15.1, with density fitting. Our own code converges most of its orbitals, by direct minimisation, moves the atoms, and does some of its sums in a faster order.", "structures": "Relaxed in ωB97X-D3(BJ) and def2-TZVP (def2-SVP on C and H past 12 atoms), with core potentials beyond Kr, and with diffuse s and p functions for an anion. Differences of its forces gave the harmonic vibrations. Hirshfeld's charges and spins rest on spherical, spin-restricted Hartree–Fock atoms in their ground configurations, with fractional fillings.", "search": "A neutral's shapes, conformers and spins were searched with the learned potential OrbMol-v2, and then with DFT. Each ion was relaxed in its likely spins, first in def2-SVP, from the neutral's structure, from forms that the potential proposed and, with up to 8 atoms, from stretched and bent ones. It's the lowest form that any start reached, even if its bonds changed. Other isomers weren't searched for, and may lie lower.", "energies": "Differences of single points on those structures, with all electrons and scalar relativity (X2C), in x2c-TZVPPall with diffuse s, p and d functions (on H, x2c-TZVPall with a diffuse s). Each electronic state is the lowest found in ωB97X-D3(BJ), and the other methods start from it. Open shells are unrestricted, and so is a singlet where that was found to lower it. The main method is ωB97M-V, whose VV10 term is added after convergence, and B2GP-PLYP is a double hybrid. Each species has the spin that is lowest in ωB97M-V, unless all three other functionals put another lower. PBE0, and r²SCAN more so, tend to spread a hole or an extra electron too widely, which makes such ions too stable. An anion counts only if it holds its electron, in ωB97M-V and at its own structure, since the energy of one that doesn't depends on the basis.", "shared_terms": "Every method's value includes the same spin–orbit shift, from two-component X2C with Boettger's screening, in a split-valence basis, with 30% exact and 70% non-collinear Slater exchange, whose spin part is scaled where a transition metal's spin would otherwise change. In tests that scaling itself lowered a state by up to 0.14 eV (2% of an ionisation energy), and which states had it isn't recorded. The shift can also miss much of a degenerate level's lowering, which matters most in small radicals of heavy metals. Adiabatic values and thresholds are for 0 K, with the same unscaled zero-point energies. Vertical ones have none. An affinity is positive where the anion lies below the neutral.", "neutrals_whose_search_was_refined_in_PBE0-D3(BJ)_in_dft": ["Mo(PF3)4", "Mo(PF3)3", "PF3"]}, "checks_against_measurements": ["On 24 measured vertical ionisation energies of transition metals' compounds (d⁰ and d¹⁰ halides and oxides, metallocenes and two carbonyls), ωB97M-V is off by a mean of 0.22 eV (2.3%), which passes the limit of 5% that was set beforehand, as do its trends. It had no case like this one, so this counts as unchecked.", "On 23 measured adiabatic ionisation energies of transition metals' compounds (small oxides, carbonyls, Cp compounds and three monofluorides), ωB97M-V is off by a mean of 0.22 eV (2.9%), which passes the limit of 5% that was set beforehand, as do its trends. It had no case like this one, so this counts as unchecked.", "On 36 measured adiabatic electron affinities of transition metals' compounds (mostly oxides and carbonyls, with only two halides), ωB97M-V is off by a mean of 0.20 eV (9.8%), which passes the limit of 12% that was set beforehand, as do its trends. It had no case like this one, so this counts as unchecked.", "On 14 measured vertical detachment energies (two thirds of them of metal halides' closed-shell anions), ωB97M-V is off by a mean of 0.13 eV (2.7%), but that is too few to judge. It gave no value for 1 more. Its mean signed error is -2.0%, and its largest is 0.22 eV. Its differences between related molecules are 17% off, and 5 of the 5 that are clearly not zero have the right sign. The other methods' mean errors are PBE0-D3(BJ) 11.1% on 14, r²SCAN-D4 15.0% on 14, B2GP-PLYP-D3(BJ) 5.4% on 14, CCSD(T) 1.2% on 14.", "On 16 measured thresholds of dissociative ionisation (of halomethanes, three hydrides and three carbonyls), ωB97M-V is off by a mean of 0.25 eV (2.1%), which passes the limit of 3% that was set beforehand, as do its trends. It had no case like this one, so this counts as unchecked.", "Vertical affinities and the other thresholds have no check of their own."], "check_of_the_search": "120 of these molecules, of up to 25 atoms, were drawn at random and calculated again from other starts, with twice the search. Of 63 main-group ones, 59 kept their ionisation energies and adiabatic affinity within 0.05 eV (about 0.5% of an ionisation energy), and in 1 a value changed by over 0.2 eV or only one search found the ion. Of 57 with a transition metal, 54 kept their ionisation energies and adiabatic affinity within 0.05 eV (about 0.5% of an ionisation energy), and in none a value changed by over 0.2 eV or only one search found the ion.", "check_in_a_second_code": "Psi4 1.11 repeated ωB97M-V's single points for 56 small molecules drawn at random, from its own first guess and with no search for the electronic state. Of 99 adiabatic ionisation energies and affinities, 88 agree within 0.02 eV (about 0.2% of an ionisation energy, or 1% of an affinity), and 9 differ by over 0.1 eV. In 8 of those Psi4's total energies are the higher, as they would be if it stopped in a higher state. The median difference is 0.3 meV. ", "ionisation": {"vertical_ionisation_energy": {"eV": {"ωB97M-V": 8.81, "PBE0-D3(BJ)": 8.89, "r²SCAN-D4": 8.81, "B2GP-PLYP-D3(BJ)": 9.16}, "agreement": "They agree on its sign, and span 0.35 eV (4% of ωB97M-V's).", "of_which_eV": {"spin–orbit": -0.01}}, "adiabatic_ionisation_energy": {"eV": {"ωB97M-V": 8.06, "PBE0-D3(BJ)": 8.19, "r²SCAN-D4": 8.2, "B2GP-PLYP-D3(BJ)": 8.45}, "agreement": "They agree on its sign, and span 0.39 eV (5% of ωB97M-V's).", "of_which_eV": {"zero-point": 0.01, "spin–orbit": 0.0}}, "the_ion's_relaxation_from_the_neutral's_structure_in_ωB97M-V_eV": -0.76, "the_orbital_that_is_emptied_in_ωB97M-V": {"percent_on": {"Mo 4d": 76, "P 3p": 10, "F 2p": 8, "beyond the free atoms' filled and partly filled shells": 5}, "rms_radius_Å": 1.6, "without_that_electron_it_is_a": "doublet"}}, "attachment": {"vertical_electron_affinity": {"eV": {"ωB97M-V": 1.82, "PBE0-D3(BJ)": 1.9, "r²SCAN-D4": 1.89, "B2GP-PLYP-D3(BJ)": 1.99}, "agreement": "They agree on its sign, and span 0.17 eV (9% of ωB97M-V's).", "of_which_eV": {"spin–orbit": 0.01}}, "adiabatic_electron_affinity": {"eV": {"ωB97M-V": 2.24, "PBE0-D3(BJ)": 2.32, "r²SCAN-D4": 2.37, "B2GP-PLYP-D3(BJ)": 2.36}, "agreement": "They agree on its sign, and span 0.13 eV (6% of ωB97M-V's).", "of_which_eV": {"zero-point": 0.06, "spin–orbit": 0.0}}, "anion's_vertical_detachment_energy": {"eV": {"ωB97M-V": 2.72, "PBE0-D3(BJ)": 2.8, "r²SCAN-D4": 2.76, "B2GP-PLYP-D3(BJ)": 2.88}, "agreement": "They agree on its sign, and span 0.16 eV (6% of ωB97M-V's).", "of_which_eV": {"spin–orbit": 0.0}}, "the_ion's_relaxation_from_the_neutral's_structure_in_ωB97M-V_eV": -0.37, "the_extra_electron's_orbital_in_the_relaxed_anion_in_ωB97M-V": {"percent_on": {"Mo 4d": 31, "P 3p": 31, "Mo 5s": 11, "F 2p": 7, "P 3s": 7, "beyond the free atoms' filled and partly filled shells": 12}, "rms_radius_Å": 2.0, "without_that_electron_it_is_a": "singlet"}}, "breaking": {"a_threshold_is": "The least energy that an electron has to bring, for two parts at rest in their lowest forms. An ion can appear later than that, since no barrier or rate of breaking is calculated, and attachment happens only at the molecule's resonances, which aren't calculated either. A negative threshold means that the step gives out energy. To break a bond into neutrals or an ion pair, an electron usually has to excite the molecule first, which can take several eV more than the energy given. Only the breaks that are listed were calculated, and another, such as one within a ligand or the loss of H2 or HX, may need less.", "breaks": [{"parts": [{"species": "Mo(PF3)3", "name": "tris(trifluorophosphine)molybdenum", "spins": {"Mo(PF3)3": "singlet", "Mo(PF3)3⁺": "doublet", "Mo(PF3)3⁻": "doublet"}, "in_ωB97M-V_eV": {"adiabatic ionisation energy": 7.95, "adiabatic electron affinity": 1.69}}, {"species": "PF3", "name": "phosphorus trifluoride", "spins": {"PF3": "singlet", "PF3⁺": "doublet", "PF3⁻": "doublet"}, "in_ωB97M-V_eV": {"adiabatic ionisation energy": 11.4, "adiabatic electron affinity": -0.36}}], "thresholds": [{"bond dissociation energy at 0 K": "Mo(PF3)4 → Mo(PF3)3 + PF3", "eV": {"ωB97M-V": 1.44, "PBE0-D3(BJ)": 1.58, "r²SCAN-D4": 1.56, "B2GP-PLYP-D3(BJ)": 1.63}, "agreement": "They agree on its sign, and span 0.19 eV (13% of ωB97M-V's).", "of_which_eV": {"zero-point": -0.06, "spin–orbit": 0.0}}, {"dissociative ionisation": "e⁻ + Mo(PF3)4 → Mo(PF3)3⁺ + PF3 + 2 e⁻", "eV": {"ωB97M-V": 9.39, "PBE0-D3(BJ)": 9.68, "r²SCAN-D4": 9.67, "B2GP-PLYP-D3(BJ)": 9.98}, "agreement": "They agree on its sign, and span 0.59 eV (6% of ωB97M-V's).", "of_which_eV": {"zero-point": -0.05, "spin–orbit": 0.0}, "dissociation_energy_of_Mo(PF3)4⁺_into_these_in_ωB97M-V_eV": 1.33}, {"dissociative ionisation": "e⁻ + Mo(PF3)4 → Mo(PF3)3 + PF3⁺ + 2 e⁻", "eV": {"ωB97M-V": 12.84, "PBE0-D3(BJ)": 12.77, "r²SCAN-D4": 12.59, "B2GP-PLYP-D3(BJ)": 12.88}, "agreement": "They agree on its sign, and span 0.29 eV (2% of ωB97M-V's).", "of_which_eV": {"zero-point": -0.03, "spin–orbit": 0.0}, "dissociation_energy_of_Mo(PF3)4⁺_into_these_in_ωB97M-V_eV": 4.78}, {"dissociative attachment": "e⁻ + Mo(PF3)4 → Mo(PF3)3⁻ + PF3", "eV": {"ωB97M-V": -0.24, "PBE0-D3(BJ)": -0.15, "r²SCAN-D4": -0.21, "B2GP-PLYP-D3(BJ)": -0.1}, "agreement": "They agree on its sign, and span 0.14 eV (58% of ωB97M-V's).", "of_which_eV": {"zero-point": -0.12, "spin–orbit": -0.01}, "dissociation_energy_of_Mo(PF3)4⁻_into_these_in_ωB97M-V_eV": 2.0}, {"dissociative attachment": "e⁻ + Mo(PF3)4 → Mo(PF3)3 + PF3⁻", "eV": {"ωB97M-V": 1.81, "PBE0-D3(BJ)": 1.79, "r²SCAN-D4": 1.73, "B2GP-PLYP-D3(BJ)": 1.97}, "agreement": "They agree on its sign, and span 0.24 eV (13% of ωB97M-V's).", "of_which_eV": {"zero-point": -0.14, "spin–orbit": 0.0}, "dissociation_energy_of_Mo(PF3)4⁻_into_these_in_ωB97M-V_eV": 4.05}, {"ion pair": "e⁻ + Mo(PF3)4 → Mo(PF3)3⁺ + PF3⁻ + e⁻", "eV": {"ωB97M-V": 9.76, "PBE0-D3(BJ)": 9.89, "r²SCAN-D4": 9.84, "B2GP-PLYP-D3(BJ)": 10.32}, "agreement": "They agree on its sign, and span 0.56 eV (6% of ωB97M-V's).", "of_which_eV": {"zero-point": -0.14, "spin–orbit": 0.0}}]}], "notes": ["In ωB97M-V the lowest dissociative ionisation here is e⁻ + Mo(PF3)4 → Mo(PF3)3⁺ + PF3 + 2 e⁻, at 9.39 eV. It's the lowest in the other methods too.", "In ωB97M-V the lowest dissociative attachment here is e⁻ + Mo(PF3)4 → Mo(PF3)3⁻ + PF3, at -0.24 eV. It's the lowest in the other methods too."]}, "structures": [{"species": "Mo(PF3)4", "spin": "singlet", "in_ωB97X-D3(BJ)": {"parts": [{"part": "Mo", "count": 1, "Hirshfeld_charge_e": 0.15}, {"part": "PF3", "count": 2, "distances_Å": {"Mo–P": 2.332}, "Hirshfeld_charge_e": 0.01}, {"part": "PF3", "count": 2, "distances_Å": {"Mo–P": 2.205}, "Hirshfeld_charge_e": -0.09}], "angles_degrees": {"P–Mo–P": [88, 90, 180]}, "zero_point_energy_eV": 1.194, "atoms_Å": "Mo 0.000 0.000 0.000; F -2.997 -1.398 -0.688; P -2.270 -0.432 0.314; F -3.313 0.718 0.300; F -2.726 -1.124 1.648; F -1.483 2.514 1.555; P -0.144 1.713 1.380; F 0.126 1.463 2.915; F 0.789 2.966 1.229; F 3.279 0.029 0.814; P 2.268 0.451 -0.310; F 3.009 -0.212 -1.525; F 2.772 1.905 -0.517; F -0.620 0.797 -3.107; P -0.497 1.381 -1.646; F -1.843 2.188 -1.656; F 0.435 2.591 -2.008"}}, {"species": "Mo(PF3)4⁺", "spin": "doublet", "⟨S²⟩_in_ωB97M-V": 0.75, "spins_relaxed": ["doublet", "quartet"], "starts_relaxed": {"by the learned potential": 38, "by DFT": 6}, "in_ωB97X-D3(BJ)": {"parts": [{"part": "Mo", "count": 1, "Hirshfeld_charge_e": 0.31, "Hirshfeld_spin": 0.78}, {"part": "PF3", "count": 2, "distances_Å": {"Mo–P": 2.392}, "Hirshfeld_charge_e": 0.16, "Hirshfeld_spin": 0.02}, {"part": "PF3", "count": 2, "distances_Å": {"Mo–P": 2.299}, "Hirshfeld_charge_e": 0.18, "Hirshfeld_spin": 0.09}], "angles_degrees": {"P–Mo–P": [86, 88, 93, 179]}, "zero_point_energy_eV": 1.203, "atoms_Å": "Mo 0.000 0.000 0.000; F -3.078 -1.236 -0.748; P -2.318 -0.468 0.359; F -3.262 0.738 0.563; F -2.687 -1.313 1.603; F -1.132 2.912 1.159; P -0.042 1.840 1.377; F -0.287 1.449 2.853; F 1.187 2.764 1.520; F 3.279 0.219 0.852; P 2.327 0.439 -0.347; F 3.053 -0.375 -1.446; F 2.727 1.871 -0.765; F -0.214 0.941 -3.063; P -0.647 1.446 -1.667; F -2.136 1.766 -1.918; F -0.080 2.884 -1.674"}}, {"species": "Mo(PF3)4⁻", "spin": "doublet", "⟨S²⟩_in_ωB97M-V": 0.76, "spins_relaxed": ["doublet", "quartet"], "starts_relaxed": {"by the learned potential": 32, "by DFT": 6}, "in_ωB97X-D3(BJ)": {"parts": [{"part": "Mo", "count": 1, "Hirshfeld_charge_e": -0.06, "Hirshfeld_spin": 0.54}, {"part": "PF3", "count": 2, "distances_Å": {"Mo–P": 2.29}, "Hirshfeld_charge_e": -0.22, "Hirshfeld_spin": 0.21}, {"part": "PF3", "count": 1, "distances_Å": {"Mo–P": 2.198}, "Hirshfeld_charge_e": -0.27, "Hirshfeld_spin": 0.0}, {"part": "PF3", "count": 1, "distances_Å": {"Mo–P": 2.189}, "Hirshfeld_charge_e": -0.23, "Hirshfeld_spin": 0.04}], "angles_degrees": {"P–Mo–P": [86, 90, 97, 166]}, "zero_point_energy_eV": 1.137, "atoms_Å": "Mo 0.000 0.000 0.000; F -2.994 -1.124 -1.197; P -2.208 -0.602 0.084; F -3.324 0.454 0.471; F -2.725 -1.732 1.085; F -1.390 2.325 1.958; P -0.072 1.512 1.594; F 0.247 1.107 3.117; F 0.867 2.797 1.612; F 3.350 -0.547 0.254; P 2.214 0.266 -0.518; F 2.778 0.015 -1.985; F 2.924 1.675 -0.370; F -0.706 1.346 -2.934; P -0.508 1.627 -1.374; F -1.841 2.481 -1.235; F 0.438 2.885 -1.594"}}], "run_times": ["ωB97X-D3(BJ) relaxations of a neutral species, with its vibrations, and its single points in four functionals and with spin–orbit coupling, and its ions at that structure, its Hartree–Fock orbitals and its dipole in small fields, in PySCF, 2 runs (13 to 17 atoms): 4,391 to 4,763 s each on 16 vCPUs (AMD EPYC, Intel Xeon).", "search over the ions' shapes, conformers and spins, with the learned potential OrbMol-v2, 3 runs (4 to 17 atoms): 19 to 116 s each on 4 vCPUs (AMD EPYC).", "ωB97X-D3(BJ) relaxations of a cation, with its vibrations, and its single points in four functionals and with spin–orbit coupling, in PySCF, 2 runs (13 to 17 atoms): 4,579 to 6,557 s each on 16 vCPUs (AMD EPYC).", "ωB97X-D3(BJ) relaxations of an anion, with its vibrations, and its single points in four functionals and with spin–orbit coupling, in PySCF, 2 runs (13 to 17 atoms): 4,624 to 9,858 s each on 16 vCPUs (AMD EPYC).", "ωB97X-D3(BJ) relaxations of a neutral species, with its vibrations, and its single points in four functionals and with spin–orbit coupling, and its ions at that structure, its Hartree–Fock orbitals and its dipole in small fields, in PySCF (4 atoms): 63 s on 4 vCPUs (AMD EPYC).", "ωB97X-D3(BJ) relaxations of a cation, with its vibrations, and its single points in four functionals and with spin–orbit coupling, in PySCF (4 atoms): 135 s on 4 vCPUs (AMD EPYC).", "ωB97X-D3(BJ) relaxations of an anion, with its vibrations, and its single points in four functionals and with spin–orbit coupling, in PySCF (4 atoms): 226 s on 4 vCPUs (AMD EPYC)."]}